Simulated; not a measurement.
{"fragment": "CH3CH2I", "formula": "C2H5I", "covered_by": "acac*, 5 in the cell, or 3.1 a nm²", "abbreviations": {"acac": "acetylacetonate, C5H7O2"}, "face": "Ir(111)", "about": "Part of a network of reactions for the thermal atomic layer deposition of Ir on itself. The slab was cut from the crystal at rev-vdW-DF2's lattice (a = 3.859 Å), and is 11.1 Å thick, with its lowest 67% of atoms held. In rev-vdW-DF2's tests of this slab with Cl, CO and an adatom, a finer k-mesh than the energies' moved an energy of adsorption by up to 0.02 eV (1.0%), a wider cell (where the site was the same) by 0.05 eV (2.3%), and more held layers by 0.06 eV (2.9%), where the percentages are of those energies' mean size.", "method": "Plane-wave PAW DFT in our DFT code. rev-vdW-DF2 made the structures and vibrations, from starts that learned potentials proposed, and r²SCAN+rVV10, optB88-vdW and RPBE are single points on those structures. optB88-vdW is close kin to rev-vdW-DF2, so their agreement shows little. RPBE has no dispersion, so it binds large fragments too weakly, to the slab and to each other. A star marks what is adsorbed. Energies are electronic, with no zero-point energy unless they say so. PET-MAD ran with D3 dispersion. The slab is Ir150, with its lowest 100 atoms held, in a cell of 1.61 nm² by 32.5 Å, with a dipole correction. Its k-mesh is 2×2 shifted for structures and 3×3 shifted for energies, which are extrapolated from a Gaussian smearing of 0.2 eV. Each energy had a search for lower electronic states. rev-vdW-DF2's also tested for a magnet, and the other methods have spin only where it found one. In a bond or a structure the slab's atoms are marked (s) and the layer's (l), and z is from the slab's highest atom under the layer alone. Atoms count as bonded within 1.22 times the sum of their covalent radii plus 0.1 Å, and hollows of different stacking aren't told apart. Wavenumbers are with the slab held still, so by the reduced mass the stretch of a bond to one of its atoms is too low, by up to about half where that atom is much the lighter. The layer is held still too, so the stretch of a heavy atom's bond to one of its light atoms can be several times too low. The layer's copies are spectators, and whatever the equation names is added to them. Every structure has that same count, which stay whole on the slab but are arranged anew, and its energy is taken against the layer alone, as its own search arranged it, which needn't be the lowest way. What is added can squeeze the spectators into the rest of a small cell, which can cost more than on a wide face at this coverage. Only a metal atom that is added, bare or in a complex, may bond to spectators, and not if one of its ligands is their like. Any other bond to one counts as another species, and so as another step. Whether such a layer would form, or last at a process's temperature, isn't tested here.", "the_layer_alone_in_rev-vdW-DF2": {"copies_by_their_bonds": {"C to 1 Ir; O to 1 Ir (×2)": 3, "C to 1 Ir (×2); O to 1 Ir (×2)": 2}}, "known_errors": ["Against 9 binding energies of H, O and small molecules on Ru, Rh and Ir, derived from measurements, the mean absolute error was 0.33 eV (29% of the mean size) in rev-vdW-DF2, 0.49 (43%) in r²SCAN+rVV10, 0.33 (29%) in optB88-vdW and 0.29 (25%) in RPBE. In rev-vdW-DF2, all of them were too strong. RPBE's error is mostly that of NH₃ and two alkanes, which it binds too weakly or not at all. In rev-vdW-DF2, 7 differences between them of over 0.2 eV (0.61 on average) were 25% off, and 100% had the right sign. So rev-vdW-DF2 missed our pass mark (0.2 eV and 25%, with differences under 50% off and 85% right in sign). Trends between faces are barely tested. No measured case had a halogen, a precursor or a large ligand, or was on Mo or a compound.", "That check is of clean faces. Among spectators only two values were checked, water's binding among O on Ru and CO's barrier to burning among O on Rh (with 0.44 of a layer, against the measured 0.5), and the mean absolute error was 0.18 eV (20% of the mean size) in rev-vdW-DF2, 0.33 (37%) in r²SCAN+rVV10, 0.18 (21%) in optB88-vdW and 0.27 (30%) in RPBE. These are too few for a pass.", "A lower arrangement may exist. A fragment that is no step's reactant has seldom had such a start.", "Of 161 random states and tops on covered faces, a search twice as long from another seed found one lower by over 0.1 eV for 29 (18%), by 1.12 eV at most, and only a higher one for 25. It found one for 1 of the 2 that had none.", "In 14 random cases with no spin in the narrower cells, VASP's r²SCAN+rVV10 gave the saddles' heights over their two ends within 0.008 eV of this program's on average (1.0% of their mean size), and 0.04 eV at worst."], "search": "The learned potential PET-MAD relaxed 73 starts, and then 32 changes to the lowest. Some were set aside, as two spectators came within bonding distance (5 starts); a spectator broke up (1 start). Another learned potential relaxed the lowest again. DFT relaxed 4 of the proposed structures.", "reaction": "CH3CH2I(g) → CH3CH2I*", "its_energy_eV": {"covered": {"rev-vdW-DF2": -0.38, "r²SCAN+rVV10": -0.42, "optB88-vdW": -0.51, "RPBE": 0.12, "range": "0.63 eV, 176% of their mean size (0.13 eV without RPBE)", "signs": "differ, but only by RPBE's"}, "clean": {"rev-vdW-DF2": -1.17, "r²SCAN+rVV10": -1.42, "optB88-vdW": -1.13, "RPBE": -0.15}}, "rise_from_the_clean_face_eV": {"rev-vdW-DF2": 0.79, "r²SCAN+rVV10": 1.0, "optB88-vdW": 0.63, "RPBE": 0.27, "range": "0.73 eV, 109% of their mean size (0.37 eV without RPBE)", "signs": "agree"}, "in_rev-vdW-DF2": {"bonded": "it lies clear of the slab", "bonded_on_the_clean_face": "I to 3 Ir", "bonds_to_the_slab_Å": "none, and the nearest contact is 4.75 Å", "own_bonds_Å": {"C1–H2": 1.1, "C1–H3": 1.1, "C1–H4": 1.1, "C1–C5": 1.51, "C5–H6": 1.09, "C5–H7": 1.1, "C5–I8": 2.19}, "bader_charge_e": 0.01, "bader_charges_e": {"C1": 0.04, "H2": 0.01, "H3": 0.01, "H4": 0.01, "C5": -0.11, "H6": 0.06, "H7": 0.03, "I8": -0.05}, "work_function_eV": {"the_layer_alone": 3.24, "with_it": 3.39}, "wavenumbers_cm-1": "19 23 29 53 82 123 253 255 479 732 943 960 1042 1189 1219 1360 1425 1431 1445 2935 2998 3011 3028 3075", "to_the_nearest_spectators_Å": ["H6–H(l) 2.16", "H3–H(l) 2.48", "H4–H(l) 3.04"], "structure_Å": "C1 0.00 0.00 6.09; H2 0.10 0.03 7.18; H3 0.44 0.92 5.68; H4 0.58 -0.85 5.71; C5 -1.44 -0.08 5.65; H6 -1.56 -0.13 4.57; H7 -2.06 0.73 6.06; I8 -2.42 -1.89 6.38; H(l) -1.01 -1.57 3.06; H(l) 0.56 2.75 4.01; H(l) 3.36 -0.61 4.48"}, "notes": ["Some of the clean face's values are from a cell of another width.", "CH3CH2I* is bound differently on the clean face (I to 3 Ir), so the two faces' values are of unlike states."], "run_times": ["a search for a fragment's layers with the learned potential PET-MAD (276 atoms): 7,503 s on 16 vCPUs (AMD EPYC).", "anneals by molecular dynamics, and relaxations with a learned potential, and not DFT (220 atoms): 168 s on one shared H100.", "relaxations with a learned potential, and not DFT, 2 runs (220 to 228 atoms): 4 to 5 s each on one shared H100.", "rev-vdW-DF2 relaxation of a slab in our DFT code, 8 runs (220 to 228 atoms): 433 to 3,835 s each on 16 vCPUs (AMD EPYC, Intel Xeon).", "a run of our DFT code that needed more memory, 2 runs (220 to 228 atoms): 724 to 1,527 s each on 32 vCPUs (AMD EPYC).", "rev-vdW-DF2 single point on a slab in our DFT code, with a search for lower electronic states, 2 runs (220 to 228 atoms): 714 to 925 s each on 60 vCPUs (AMD EPYC, Intel Xeon).", "a search for a fragment's poses with the learned potential PET-MAD (158 atoms): 838 s on 16 vCPUs (AMD EPYC).", "a search for a fragment's poses among spectators with the learned potential PET-MAD (228 atoms): 1,144 s on 16 vCPUs (AMD EPYC).", "r²SCAN+rVV10 single point on a slab in our DFT code, with a search for lower electronic states, 2 runs (220 to 228 atoms): 469 to 615 s each on 32 vCPUs (AMD EPYC).", "optB88-vdW single point on a slab in our DFT code, with a search for lower electronic states, 2 runs (220 to 228 atoms): 164 to 180 s each on 32 vCPUs (AMD EPYC).", "RPBE single point on a slab in our DFT code, with a search for lower electronic states, 2 runs (220 to 228 atoms): 125 to 177 s each on 32 vCPUs (AMD EPYC).", "rev-vdW-DF2 single point on a slab in our DFT code, with a search for lower electronic states (220 atoms): 237 s on 16 vCPUs (Intel Xeon).", "rev-vdW-DF2 force constants of an adsorbate by finite differences in our DFT code, 2 runs (228 atoms): 1,952 to 3,579 s each on 16 vCPUs (AMD EPYC, Intel Xeon)."]}